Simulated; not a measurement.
{"formula": "Tm2Mo3Si4", "space_group": "P2_1/c", "property": "plasma frequency and Fermi velocity", "method": {"name": "r²SCAN", "program": "Our DFT code and BoltzTraP2 26.3.1", "known_error": "In our tests on 28 metals, its plasma frequencies missed the measured ones by 13% in the median and were mostly too high, most of all in the magnets Fe and FeSn, at 1.7 and 2.6 times the measured."}, "notes": ["BoltzTraP2 interpolated the bands from 11445 irreducible k-points. The sums over the Fermi surface are at 300 K, without spin–orbit coupling. The plasma frequency is Drude's, unscreened. All electrons are taken to have one mean free path λ, which isn't calculated. Correlations that make electrons heavier are left out.", "The remaining notes are on the crystal's structure and ground state.", "A real form can lie above another if it is made at high pressure or temperature. DFT can also misrank two forms, as r²SCAN puts rutile above anatase, and hcp Co above bcc.", "Tm is calculated as trivalent, with its 4f electrons held in the core, so their moment and levels are left out. Its PAW file is pslibrary's, regenerated with an added f projector that was set by agreement with VASP."], "caution": "Some of these results are doubtful; see the notes after them.", "values": {"plasma_frequency_eV": 1.42, "rms_fermi_velocity_1e5_m_per_s": 2.18, "resistivity_times_mean_free_path_1e-16_ohm_m2": 59.0, "lowest_plasma_frequency_eV": 1.29, "highest_plasma_frequency_eV": 1.54, "resistivity_times_mean_free_path_along_best_axis_1e-16_ohm_m2": 51.0, "resistivity_times_mean_free_path_along_worst_axis_1e-16_ohm_m2": 67.9}, "structure": {"cell": {"a": 6.798, "b": 6.86, "c": 6.673, "beta": 108.84}, "sites": [["Tm", "4e", 0.3084, 0.1706, 0.4378], ["Mo", "2a", 0, 0, 0], ["Mo", "4e", 0.2518, 0.6631, 0.2515], ["Si", "4e", 0.0038, 0.6311, 0.872], ["Si", "4e", 0.4113, 0.5435, 0.6334]], "relaxed_in": "r²SCAN", "starting_structure": "a calculated one from the Materials Project"}, "ground_state": {"method": "r²SCAN", "program": "our DFT code", "energy_above_hull_meV_per_atom": 7, "magnetic_order_without_4f_moments": "none"}, "notes_on_the_results": {"notes": ["The plasma frequency is 1.54 eV along b, 1.42 at 7° from [101] and 1.29 at 6° from [10−1], with a root mean square of 1.42. On their own k-mesh, these sums have 0.27 states per eV and atom at the Fermi level.", "The resistivity times λ is 51.0 × 10⁻¹⁶ Ω m² along b, 60.7 at 5° from [101] and 67.9 at 3° from [10−1], with a harmonic mean of 59.0.", "In this method it has few carriers, whose number rests on a slight overlap of the bands, so these figures are only rough.", "The remaining notes are on the crystal's structure and ground state.", "The crystal lies 7 meV per atom above another structure of this formula, one built by analogy with a form of Lu₂Mo₃Si₄, in space group Pnma."]}, "run_times": {"this_property": ["Our DFT code, r²SCAN single point with band energies, 24 runs (18 atoms, 150 k-points): from 19 s (bands at 87 k-points) to 94 s (bands at 1,145 k-points) on 16 vCPUs (AMD EPYC), summing to 23 min.", "BoltzTraP2, band interpolation and Boltzmann transport, 4 runs (18 atoms, 6 bands): from 2 s (87 irreducible k-points) to 9 s (1,469 irreducible k-points) on 4 vCPUs (AMD EPYC), summing to 17 s.", "BoltzTraP2, band interpolation and Boltzmann transport, 2 runs (18 atoms, 6 bands): 55 s (4,058 irreducible k-points) and 6.9 min (11,445 irreducible k-points) on 32 vCPUs (AMD EPYC).", "Together these used 10 vCPU-hours."]}}